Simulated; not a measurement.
{"formula": "MgTi2Co3", "space_group": "P4/mmm", "property": "orbital make-up of the electronic states", "method": {"name": "r²SCAN, with Löwdin's projections of the states", "program": "our DFT code", "known_error": "In our tests on 61 crystals, our DFT code and VASP agreed within 0.05 eV on a centre and 1 point on a share nine times in ten, but another choice of orbitals often changes a share by 10 to 60% of itself, and typically moves a centre by 0.1 eV, or by 0.3 for an early metal's d and 0.7 for a metal's p."}, "notes": ["Our DFT code projects the states on free atoms' orbitals, made orthogonal by Löwdin's method, and our own script averages over energy, so counts and shares are approximate.", "A shell's centre is the mean energy of the middle 80% of its filled states, over all its element's atoms, and its marks are the means around their 10% and 90% points. Its count includes its share of the bonds, so a formally empty shell has one too.", "Energies are from the Fermi level, and states are counted down to −12 eV, or −17 for Ti 3d. A shell may have gaps between its marks, so its centre is a mean and needn't be a level. Weight in a distant band can pull a mark far out, and the centre too.", "Densities of states are of both spins, and are converged to about 5%, except beside narrow peaks and in dips. Those at the Fermi level are averaged over about 0.1 eV, so beside a steep edge they take in its tail.", "The rest of the states lies in shells that aren't named, such as most elements' outer s, or in no orbital, as between the atoms. Most metals' empty p shells aren't projected on, so their neighbours' counts and shares take in part of that weight.", "The remaining notes are on the crystal's structure and ground state.", "r²SCAN puts the magnetic metals Cr, Fe and Co too low in energy beside many of their compounds, so one that has been made can seem unstable, most of all where that element is among its competing phases.", "r²SCAN can give a metal moments that are too large, or that the real one lacks, and can choose the wrong order."], "values": {"filled_shells": {"Ti 3d": {"electrons_per_atom": 3.0, "centre_eV": -2.28, "lower_mark_eV": -3.9, "upper_mark_eV": -0.7}, "Co 3d": {"electrons_per_atom": 7.9, "centre_eV": -2.05, "lower_mark_eV": -3.4, "upper_mark_eV": -0.9}}, "states_at_the_fermi_level_per_eV_per_atom": 0.42, "mean_states_per_eV_per_atom_in_ranges_from_the_fermi_level": {"−1.5 to 0 eV": 1.05, "−0.3 to 0 eV": 0.46, "0 to 0.3 eV": 0.39, "0 to 1.5 eV": 0.78}, "shares_at_the_fermi_level_percent": {"Co 3d": 36, "Ti 3d": 33, "the rest": 31}, "states_at_the_fermi_level_per_eV_per_atom_of_its_element": {"Ti 3d": 0.42, "Co 3d": 0.3}}, "structure": {"cell": {"a": 2.976, "c": 9.132}, "sites": [["Mg", "1a", 0, 0, 0], ["Ti", "2g", 0, 0, 0.3327], ["Co", "1d", 0.5, 0.5, 0.5], ["Co", "2h", 0.5, 0.5, 0.19]], "relaxed_in": "r²SCAN", "starting_structure": "a calculated one from the Open Quantum Materials Database"}, "ground_state": {"method": "r²SCAN", "program": "our DFT code", "energy_above_hull_meV_per_atom": 20, "magnetic_order": "ferromagnetic"}, "notes_on_the_results": {"notes": ["Within 1.5 eV of the Fermi level the density of states, per eV and atom and averaged over about 0.1 eV, is highest (2.10) at the lower end of that range. Within 1.5 eV of the Fermi level it is lowest (0.38) at +0.30 eV."]}, "run_times": {"this_property": ["Our DFT code, r²SCAN single point with density of states (6 atoms, 576 k-points, 3,872-point k-mesh for the density of states, spin-polarised): 33 s on 16 vCPUs (AMD EPYC)."]}}